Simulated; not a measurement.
{"formula": "Sc2Fe2B2C", "space_group": "C2/m", "property": "orbital make-up of the electronic states", "method": {"name": "r²SCAN, with Löwdin's projections of the states", "program": "our DFT code", "known_error": "In our tests on 61 crystals, our DFT code and VASP agreed within 0.05 eV on a centre and 1 point on a share nine times in ten, but another choice of orbitals often changes a share by 10 to 60% of itself, and typically moves a centre by 0.1 eV, or by 0.3 for an early metal's d and 0.7 for a metal's p."}, "notes": ["Our DFT code projects the states on free atoms' orbitals, made orthogonal by Löwdin's method, and our own script averages over energy, so counts and shares are approximate.", "A shell's centre is the mean energy of the middle 80% of its filled states, over all its element's atoms, and its marks are the means around their 10% and 90% points. Its count includes its share of the bonds, so a formally empty shell has one too.", "Energies are from the Fermi level, and states are counted down to −12 eV, or −17 for Sc 3d, B 2p and C 2p. A shell may have gaps between its marks, so its centre is a mean and needn't be a level. Weight in a distant band can pull a mark far out, and the centre too.", "Densities of states are of both spins, and are converged to about 5%, except beside narrow peaks and in dips. Those at the Fermi level are averaged over about 0.1 eV, so beside a steep edge they take in its tail.", "The rest of the states lies in shells that aren't named, such as most elements' outer s, or in no orbital, as between the atoms. Most metals' empty p shells aren't projected on, so their neighbours' counts and shares take in part of that weight.", "The d shell of Sc is wide enough to take in part of the neighbours' states, so its weight in the filled states and at the Fermi level can be too high.", "The remaining notes are on the crystal's structure and ground state.", "r²SCAN puts the magnetic metals Cr, Fe and Co too low in energy beside many of their compounds, so one that has been made can seem unstable, most of all where that element is among its competing phases."], "caution": "The crystal's structure or ground state is in some doubt; see the notes after the results.", "structure": {"cell": {"a": 9.807, "b": 3.408, "c": 6.045, "beta": 127.53}, "sites": [["Sc", "4i", 0.4358, 0, 0.6856], ["Fe", "4i", 0.2095, 0, 0.1034], ["B", "4i", 0.1708, 0, 0.7309], ["C", "2a", 0, 0, 0]], "relaxed_in": "r²SCAN", "starting_structure": "a calculated one from the Alexandria database"}, "values": {"filled_shells": {"Sc 3d": {"electrons_per_atom": 1.8, "centre_eV": -2.65, "lower_mark_eV": null, "upper_mark_eV": -0.4}, "Fe 3d": {"electrons_per_atom": 6.8, "centre_eV": -2.43, "lower_mark_eV": -5.0, "upper_mark_eV": -0.6}, "B 2p": {"electrons_per_atom": 2.6, "centre_eV": -3.02, "lower_mark_eV": -5.4, "upper_mark_eV": -1.4}, "C 2p": {"electrons_per_atom": 3.3, "centre_eV": -4.21, "lower_mark_eV": -5.4, "upper_mark_eV": -2.0}}, "states_at_the_fermi_level_per_eV_per_atom": 0.4, "mean_states_per_eV_per_atom_in_ranges_from_the_fermi_level": {"−1.5 to 0 eV": 0.64, "−0.3 to 0 eV": 0.54, "0 to 0.3 eV": 0.41, "0 to 1.5 eV": 0.52}, "shares_at_the_fermi_level_percent": {"Fe 3d": 48, "Sc 3d": 32, "B 2p": 9, "C 2p": 5, "the rest": 6}, "states_at_the_fermi_level_per_eV_per_atom_of_its_element": {"Sc 3d": 0.44, "Fe 3d": 0.67, "B 2p": 0.13, "C 2p": 0.13}}, "ground_state": {"method": "r²SCAN", "program": "our DFT code", "energy_above_hull_meV_per_atom": 134, "magnetic_order": "antiferromagnetic", "kind_of_order_is_decided_in_this_method": false}, "notes_on_the_results": {"notes": ["Part of Sc 3d lies far down, among the s bands, which pull its lower mark down to −7.4 eV, so that isn't given as a value.", "Within 1.5 eV of the Fermi level the density of states, per eV and atom and averaged over about 0.1 eV, is highest (1.04) at −1.10 eV. It stays above half of that from −1.28 to −0.88 eV. Within 1.5 eV of the Fermi level it is lowest (0.31) at +0.65 eV.", "The remaining notes are on the crystal's structure and ground state.", "The magnetic order is undecided, since the lowest states are too close to rank with confidence. DFT often gives a metal weak moments that the real one lacks, so this one's may not be real."]}, "run_times": {"this_property": ["Our DFT code, r²SCAN single point with density of states (14 atoms, 300 k-points, 1,881-point k-mesh for the density of states, spin-polarised): 98 s on 16 vCPUs (AMD EPYC)."]}}